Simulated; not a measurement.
{"formula": "Nb4C2SbS", "space_group": "P-6m2", "property": "Mössbauer parameters", "of": {"nucleus": "121Sb"}, "method": {"name": "r²SCAN", "program": "dft", "known_error": "In our tests its isomer shifts missed 16 measured ones by 0.5 mm/s on average, and its quadrupole couplings missed 83 measured ones of various elements, three of them Sb's, by 10% in the median."}, "notes": ["The parameters are for atoms at rest. Velocities are for the γ ray of 37.13 keV. The coupling is eQVzz, for the ground level's tabulated quadrupole moment Q of −543 mb (Stone, IAEA, INDC(NDS)-0833, 2021).", "The isomer shift is against InSb, from the density at the nucleus by a straight line that is fitted to the measured shifts of 16 sites. In our tests that line put InSb itself at +0.47 mm/s, and not at zero. How well it ranks similar crystals hasn't been tested.", "Spin–orbit coupling is left out, which can move the gradients at and beside Sb. In our tests it moved some heavy elements' by next to nothing, and Bi's in Bi₂Se₃ by over half."], "structure": {"cell": {"a": 3.343, "c": 12.269}, "sites": [["Nb", "2g", 0, 0, 0.357], ["Nb", "2h", "1/3", "2/3", 0.1788], ["C", "2i", "2/3", "1/3", 0.2652], ["Sb", "1a", 0, 0, 0], ["S", "1d", "1/3", "2/3", 0.5]], "relaxed_in": "r²SCAN", "starting_structure": "a calculated one from the Open Quantum Materials Database"}, "values": {"sites": {"Sb": {"isomer_shift_mm_per_s": 0.67, "quadrupole_coupling_mm_per_s": 7.01, "Vzz_1e21_V_per_m2": -16.0, "asymmetry": 0, "Vzz_axis": "along c"}}}, "ground_state": {"method": "r²SCAN", "program": "dft", "energy_above_hull_meV_per_atom": 39, "magnetic_order": "none"}, "notes_on_the_results": {"notes": ["By Löwdin's projections, Sb's valence shell holds 1.53 s and 3.49 p electrons, of which the p orbital along the axis of Vzz holds 1.28 electrons, and the two across it 1.11 each on average. These counts move charge from anions to cations, so they compare only between sites with like neighbours, and to about 0.03 electron. In our tests an imbalance of under 0.2 electron followed the gradient poorly. In a few test crystals an s electron was worth about −19 mm/s of shift, and a p electron +1."]}, "run_times": {"this_property": ["r²SCAN single point with electric field gradients (8 atoms, 4,032 k-points): 13 s on 16 vCPUs (AMD EPYC).", "r²SCAN single point with electric field gradients (8 atoms, 2,166 k-points): 35 s on 4 vCPUs (AMD EPYC).", "r²SCAN single point (8 atoms, 900 k-points): 24 s on 4 vCPUs (AMD EPYC).", "Together these used 7.4 vCPU-minutes."]}}